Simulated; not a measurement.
{"formula": "SrRuO3", "space_group": "P6_3mc", "property": "magnetocrystalline anisotropy and orbital moments", "method": {"name": "r²SCAN with spin–orbit coupling, in the projected form, by second variation, and then self-consistently", "program": "dft", "known_error": "Our tests hardly cover such a crystal, and so don't give its error. r²SCAN has no unique form for spins that can tilt. On 60 random magnets with small cells, in the DFT code but with older PAW data and coarser k-meshes, the spin–orbit part in its multicollinear form, which we trust less, differed from the projected form's by a median of 21%, and had the other sign for 6."}, "notes": ["In the calculated order, spins are opposed in half of the Ru–Ru pairs at 2.56 Å. The real crystal's pattern can be another.", "With 4d and 5d ions we have set three insulators against measurements, whose sizes are uncertain by a factor of two or three. For SrRu₂O₆ and NaOsO₃ r²SCAN gave the measured easy axis, but a smaller size, by up to about five times, or fifteen with canting left out. For (NH₄)₂ReF₆, with rubidium standing in for its ammonium, it gave about twice the size that a powder's susceptibility suggests, and the other sign.", "The anisotropy is for 0 K, and includes the dipolar energy. We haven't tested the orbital moments against measurements.", "The remaining notes are on the crystal's structure and ground state.", "r²SCAN can choose the wrong magnetic order, or give one to a crystal that really has none."], "caution": "Some of these results are doubtful; see the notes after them.", "structure": {"cell": {"a": 5.564, "c": 5.112}, "sites": [["Sr", "2b", "1/3", "2/3", 0], ["Ru", "2a", 0, 0, 0.1319], ["O", "6c", 0.1584, 0.8416, 0.3783]], "relaxed_in": "r²SCAN", "starting_structure": "a calculated one from the Alexandria database"}, "values": {"anisotropy_constant_MJ_per_m3": -14.0, "anisotropy_energy_meV_per_magnetic_atom": -6.0, "easy_plane_at_right_angles_to": "c", "direction_is_clear_of_the_known_error": null, "orbital_moments_μB": {"spins along c": {"Ru": 0.006, "O": 0.006}, "spins along a": {"Ru": 0.01, "O": 0.004}}}, "measured": ["Measured on SrRuO3 (orthorhombic perovskite, Pnma): magnetic anisotropy constant 0.64 MJ/m³.", "Measured on SrRuO3 (orthorhombic, Pnma): magnetic anisotropy constant 0.64 MJ/m³ (0 K)."], "ground_state": {"method": "r²SCAN", "program": "dft", "energy_above_hull_meV_per_atom": 95, "magnetic_order": "antiferromagnetic"}, "notes_on_the_results": {"notes": ["These values may be far off, even in sign, since it is an insulator whose Ru has 2 of one spin's d orbitals, and none of the other's, over 80% full.", "Spin–orbit coupling is added to the collinear state by second variation, and then self-consistently. In r²SCAN the spin moments within atomic spheres are Ru ±0.69 and ±0.63; O ±0.13 and 0.00 μB. Without spin–orbit coupling, and on a rough k-mesh, the gap is about 0.2 eV. With the coupling, the narrowest in the self-consistent runs is 0.17 eV.", "The spins come out lying in the plane at right angles to c. Along c they cost 6.00 meV per magnetic atom more, so K = −14.03 MJ/m³, to within about 0.07 from the k-points and their smearing.", "In meV per magnetic atom, the energy along a less that along c is made of −6.01 from spin–orbit coupling in second variation, +0.01 from making it self-consistent and +0.00 from the dipolar fields between the atoms (without a sample's shape). Half the change in each element's spin–orbit energy is Sr +0.07, Ru −5.93, O −0.04. That splits what two elements cause together equally between them, and would add up to the first part if second order were exact.", "Orbital moments are means over a site's atoms, projected on orthogonalised (Löwdin) atomic orbitals, in second variation, and positive where parallel to the atom's spin.", "The dipolar part is summed over the spin density of the run without spin–orbit coupling. It leaves out each atom's field on itself, taking an atom to be all the points that lie nearest to it. With touching spheres as the atoms, it would be −0.01 meV per magnetic atom, in place of +0.00.", "In its projected form, r²SCAN sees the spin density only along the direction that is being tested, so a tilt of the spins away from that direction has no exchange field.", "The finest k-mesh has 600 points, with a smearing of 0.05 eV. The directions are compared by their free energies at that smearing. The PAW data and the cutoff, of 594 eV, are the defaults of the DFT code.", "The remaining notes are on the crystal's structure and ground state.", "The crystal lies 95 meV per atom above another structure of this formula, one from the Materials Project in space group Pnma.", "In its magnetic order, a distortion shifts atoms by up to 0.07 Å, which is averaged out in the structure that is given.", "Without a U, the gap in r²SCAN of a compound with moments on an open d shell can be several times too narrow.", "The ground state leaves out spin–orbit coupling, which is strong on Ru, and can change or remove the moments, and with them the order and any gap."]}, "run_times": {"this_property": ["r²SCAN single point (20 atoms, 75 k-points, spin-polarised): 16 s on 16 vCPUs (Intel Xeon).", "NumPy and SciPy, dipolar sum over the spin density: 11 s on 16 vCPUs (Intel Xeon).", "r²SCAN single point with force-theorem magnetic anisotropy, continued from the converged state (20 atoms, 75 k-points, 600-point k-mesh for the non-self-consistent bands, spin-polarised): 3.0 min on 16 vCPUs (Intel Xeon).", "r²SCAN+SOC single point, 2 runs (20 atoms, 600 k-points, non-collinear): 3.3 to 7.9 min each on 16 vCPUs (Intel Xeon).", "Together these used 3.9 vCPU-hours."]}}